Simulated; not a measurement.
{"formula": "BaYGa3O7", "space_group": "Cmm2", "property": "band gap under pressure", "method": {"name": "r²SCAN, from cells of slightly less and more volume with the shape and atoms relaxed, at 0 K", "program": "dft", "known_error": "In our tests of r²SCAN on nine mostly stiff crystals without moments, the gap's dE/d ln V was on average 1.0 eV from the measured one and its dE/dP 7 meV per GPa, though a soft crystal's error per GPa can be many times that."}, "notes": ["The remaining notes are on the crystal's structure and ground state.", "The gap in r²SCAN is typically 20 to 30% too narrow, by our tests."], "caution": "Some of these results are doubtful; see the notes after them.", "values": {"gap_slope_with_pressure_meV_per_GPa": null, "gap_slope_with_log_volume_eV": null, "least_direct_gap_slope_with_log_volume_eV": -2.49, "hydrostatic_bulk_modulus_GPa": 101}, "structure": {"cell": {"a": 11.159, "b": 11.625, "c": 5.322}, "sites": [["Ba", "4e", 0, 0.1613, 0], ["Y", "4d", 0.3436, 0, 0.0292], ["Ga", "4c", 0.25, 0.25, 0.4861], ["Ga", "4d", 0.1563, 0, 0.4761], ["Ga", "4e", 0, 0.3638, 0.5378], ["O", "2a", 0, 0, 0.3738], ["O", "2b", 0, 0.5, 0.7247], ["O", "4d", 0.1741, 0, 0.8101], ["O", "4e", 0, 0.3814, 0.1981], ["O", "8f", 0.1265, 0.2913, 0.6898], ["O", "8f", 0.2252, 0.1199, 0.2887]], "relaxed_in": "r²SCAN", "starting_structure": "a guess, made by putting other elements into a known structure and scaling its cell"}, "ground_state": {"method": "r²SCAN", "program": "dft", "energy_above_hull_meV_per_atom": 34, "band_gap_eV": 3.97, "magnetic_order": "none"}, "notes_on_the_results": {"notes": ["With 2% less and more volume (steps of 0.02 in ln V), and the shape and atoms relaxed, the pressure changes by +2.11 and −1.95 GPa, which is a bulk modulus of 101 GPa. Each 1% of volume changes a by 0.23%, b by 0.40% and c by 0.37%.", "The r²SCAN gap changes by +46 meV when squeezed and by −57 meV when stretched. Those make no single slope, as the top of the valence bands moves to another k-point when stretched. The squeezed side alone gives a dE/d ln V of −2.30 eV and the stretched side −2.84, and neither counts as a result.", "The least direct gap changes by +46 meV when squeezed and by −54 meV when stretched, so its dE/d ln V is −2.49 eV and its dE/dP is 24.5 meV per GPa."]}, "run_times": {"this_property": ["r²SCAN relaxation in a fixed cell, 6 runs (24 atoms, 128 k-points): from 17 s (3 steps) to 68 s (5 steps) on 16 vCPUs, summing to 3.8 min.", "r²SCAN single point with band energies, 3 runs (24 atoms, 24 k-points, bands at 38 k-points): 8 to 22 s each on 16 vCPUs, summing to 48 s.", "Together these used 73 vCPU-minutes."]}}